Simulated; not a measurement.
{"formula": "In4Se", "space_group": "I4/m", "property": "band gap", "method": {"name": "HSE06, without phonons or spin–orbit coupling, but for the values that name the coupling", "program": "dft", "known_error": "In our tests HSE06 closed several narrow gaps, of up to 0.3 eV, and an optical one of 0.75 eV. A zero can also be false where the real crystal has a lower symmetry."}, "notes": ["The calculation keeps the crystal's symmetry, so it could miss a gap that needs orbitals or charges to order, or atoms to pair."], "values": {"band_gap_eV": 0.0, "band_gap_with_spin_orbit_eV": 0.0}, "structure": {"cell": {"a": 8.208, "c": 3.774}, "sites": [["In", "8h", 0.2182, 0.4114, 0], ["Se", "2a", 0, 0, 0]], "relaxed_in": "r²SCAN+rVV10", "starting_structure": "a calculated one from the Alexandria database"}, "ground_state": {"method": "r²SCAN+rVV10", "program": "dft", "energy_above_hull_meV_per_atom": 115, "band_gap_eV": 0.0, "magnetic_order": "none"}, "notes_on_the_results": {"notes": ["When HSE06 is made self-consistent with spin–orbit coupling, there is still no gap."]}, "run_times": {"this_property": ["HSE06 single point with band energies (5 atoms, 192 k-points, bands at 6 k-points): 1.8 min on 16 vCPUs (AMD EPYC).", "r²SCAN+SOC single point with band energies (5 atoms, 192 k-points, with a search for the band edges over many further k-points): 12 s on 16 vCPUs (AMD EPYC).", "HSE06+SOC single point with band energies (5 atoms, 192 k-points, bands at 2 k-points): 6.3 min on 16 vCPUs (AMD EPYC).", "r²SCAN single point, 2 runs (5 atoms): 5 s (81 k-points) and 13 s (648 k-points) on 4 vCPUs (AMD EPYC).", "r²SCAN single point with band energies (5 atoms, 375 k-points, bands at 214 k-points): 15 s on 4 vCPUs (AMD EPYC).", "Together these used 2.2 vCPU-hours."]}}